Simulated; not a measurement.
{"formula": "ZrZnAl", "space_group": "Imma", "property": "relaxed structure and formation energy", "method": {"name": "r²SCAN", "program": "dft", "known_error": "On alloys and other crystals with few anions or none in our tests, it missed measured formation enthalpies by 0.05 eV per atom and volumes by 1.5% on average. Its competing phases and elements may have used one too. Put on one zero, their energies agreed within 0.13 meV per atom in nine of ten, but about one magnetic run in fifty ended in another state."}, "notes": ["A learned potential took the relaxation's first steps, and DFT finished it. No distortion of lower symmetry was looked for, except any that an order of spins or orbitals brings, so the crystal may be unstable against one.", "The hull is built from a list of measured and predicted phases of these elements, in the same method. Most of those were relaxed by a learned potential and then loosely by DFT, which in a few left the potential's cell as it was.", "In our tests the cohesive energies of 22 transition metals missed by 0.4 eV per atom on average, and a compound carries its elements' errors in proportion.", "The states at the Fermi level are averaged over about 0.1 eV.", "The formation energy is relative to ω-Zr (lower in r²SCAN than its usual form), hcp Zn and fcc Al.", "Our list of phases has no other structure of this formula, so none was compared."], "caution": "Some of these results are doubtful; see the notes after them.", "values": {"formation_energy_eV_per_atom": -0.517, "energy_above_hull_meV_per_atom": 0, "cohesive_energy_eV_per_atom": 4.1, "band_gap_eV": 0.0, "states_at_fermi_level_per_eV_per_atom": 0.48, "unenhanced_sommerfeld_coefficient_mJ_per_K2_per_mol_of_atoms": 1.12, "density_g_per_cm3": 5.97, "volume_Å3_per_atom": 17.03, "magnetic_order": "antiferromagnetic", "kind_of_order_is_decided_in_this_method": false, "net_moment_μB_per_formula_unit": 0.0, "dimensions_of_bonding": 3, "is_polar": false, "nearest_neighbours_Å": {"Zn–Zn": 2.6, "Zn–Al": 2.62, "Zr–Al": 3.06}, "neighbours": {"Zr": "6 Al (2 at 3.06 and 4 at 3.07 Å), 6 Zn (2 at 3.08 and 4 at 3.09 Å) and 4 Zr (2 at 3.17 and 2 at 3.26 Å)", "Zn": "2 Zn at 2.60 Å, 4 Al at 2.62 Å and 6 Zr (2 at 3.08 and 4 at 3.09 Å) [icosahedron]", "Al": "4 Zn at 2.62 Å, 2 Al at 2.65 Å and 6 Zr (2 at 3.06 and 4 at 3.07 Å) [icosahedron]"}, "lowest_mixture_of_other_formulas": [{"formula": "Zr2ZnAl3", "space_group": "R-3m", "share_of_atoms": 0.667, "formation_energy_eV_per_atom": -0.582, "structure_is_from": "the Materials Project"}, {"formula": "ZrZn2", "space_group": "Fd-3m", "share_of_atoms": 0.333, "formation_energy_eV_per_atom": -0.374, "structure_is_from": "the Materials Project"}], "energy_above_that_mixture_meV_per_atom": -5}, "structure": {"cell": {"a": 5.199, "b": 5.308, "c": 7.405}, "sites": [["Zr", "4e", 0, 0.25, 0.6277], ["Zn", "4c", 0.25, 0.25, 0.25], ["Al", "4a", 0, 0, 0]], "relaxed_in": "r²SCAN", "before_relaxation": {"source": "a guess, made by putting other elements into another crystal's structure, and relaxing or resizing it with learned potentials", "space_group": "Imma", "cell": {"a": 5.189, "b": 5.288, "c": 7.372}, "sites": [["Zr", "4e", 0, 0.25, 0.6257], ["Zn", "4c", 0.25, 0.25, 0.25], ["Al", "4a", 0, 0, 0]]}}, "notes_on_the_results": {"notes": ["The relaxed crystal is itself among the listed phases, one built by analogy with a form of HfZnAl.", "The magnetic order is undecided, since the lowest states are too close to rank with confidence. DFT often gives a metal weak moments that the real one lacks, so this one's may not be real.", "In its magnetic order, a distortion strains the crystal by up to 0.3% and shifts atoms by up to 0.01 Å, which is averaged out in the structure that is given."]}, "run_times": {"relaxation_and_ground_state": ["The learned potential PET-MAD, first guess at the structure, which DFT may not use (6 atoms): 12 s on 4 vCPUs (AMD EPYC).", "r²SCAN single point, 7 runs (6 atoms): from 9 s (432 k-points, light settings) to 21 s (8×8×8 k-mesh, spin-polarised, light settings) on 4 vCPUs (AMD EPYC), summing to 1.8 min.", "r²SCAN single point, 14 runs (spin-polarised): from 6 s (12 atoms, 216 k-points, light settings) to 23 s (12 atoms, 500 k-points) on 16 vCPUs (AMD EPYC), summing to 3.5 min.", "r²SCAN relaxation (6 atoms, 7×7×7 k-mesh, 5 steps): 12 s on 4 vCPUs (AMD EPYC).", "r²SCAN relaxation, 2 runs (spin-polarised): 13 s (6 atoms, 7×7×7 k-mesh, 5 steps) and 16 s (12 atoms, 192 k-points, 4 steps) on 16 vCPUs (AMD EPYC).", "r²SCAN single point (6 atoms, 432 k-points, spin-polarised, light settings): 53 s on 4 vCPUs (AMD EPYC).", "r²SCAN single point with band energies (12 atoms, 500 k-points, bands at 339 k-points, spin-polarised): 38 s on 16 vCPUs (AMD EPYC).", "Together these used 87 vCPU-minutes."]}}